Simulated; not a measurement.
{"formula": "Ca2NiPt4Ge3", "space_group": "P-4m2", "property": "relaxed structure and formation energy", "method": {"name": "r²SCAN", "program": "our DFT code", "known_error": "On alloys and other crystals with few anions or none in our tests, it missed measured formation enthalpies by 0.05 eV per atom and volumes by 1.5% on average. Its competing phases and elements may have used any of our builds. Put on one zero, their energies agreed within 0.13 meV per atom in nine of ten, but about one magnetic run in fifty ended in another state."}, "notes": ["A learned potential took the relaxation's first steps, and DFT finished it. No distortion of lower symmetry was looked for, except any that an order of spins or orbitals brings, so the crystal may be unstable against one.", "The values with spin–orbit coupling rest on a further run, with no atom moved. All the others leave it out. In our tests on six compounds, our DFT code and VASP differed by 0.01 eV per atom on average in the coupling's effect on the formation energy.", "The hull is built from a list of measured and predicted phases of these elements, in the same method. Most of those were relaxed by a learned potential and then loosely by DFT, which in a few left the potential's cell as it was.", "In our tests the cohesive energies of 22 transition metals missed by 0.4 eV per atom on average, and a compound carries its elements' errors in proportion.", "The states at the Fermi level are averaged over about 0.1 eV.", "A label such as Pt1 counts that element's sites, in the structure's order.", "The formation energy is relative to fcc Ca, ferromagnetic fcc Ni, fcc Pt and diamond Ge.", "Our list of phases has no other structure of this formula, so none was compared."], "caution": "Some of these results are doubtful; see the notes after them.", "values": {"formation_energy_eV_per_atom": -0.761, "energy_above_hull_meV_per_atom": 42, "cohesive_energy_eV_per_atom": 5.08, "band_gap_eV": 0.0, "states_at_fermi_level_per_eV_per_atom": 0.61, "unenhanced_sommerfeld_coefficient_mJ_per_K2_per_mol_of_atoms": 1.45, "density_g_per_cm3": 10.49, "volume_Å3_per_atom": 18.0, "magnetic_order": "none", "formation_energy_with_spin_orbit_eV_per_atom": -0.744, "band_gap_with_spin_orbit_eV": 0.0, "states_at_fermi_level_with_spin_orbit_per_eV_per_atom": 0.61, "dimensions_of_bonding": 3, "is_polar": false, "nearest_neighbours_Å": {"Pt–Ge": 2.41, "Ni–Pt": 2.51, "Ca–Pt": 3.12}, "neighbours": {"Ca": "8 Pt (4 at 3.12 and 4 at 3.44 Å), 6 Ge (4 at 3.17 and 2 at 3.29 Å) and 2 Ni at 3.29 Å", "Ni": "4 Pt at 2.51 Å, 4 Ge at 2.91 Å and 4 Ca at 3.29 Å [distorted cuboctahedron]", "Pt1 and Pt2": "4 Ge at 2.53 Å, 4 Pt at 2.91 Å and 4 Ca at 3.44 Å", "Pt3": "3 Ge (1 at 2.41 and 2 at 2.51 Å), 2 Ni at 2.51 Å and 4 Ca at 3.12 Å", "Ge1": "4 Pt at 2.51 Å, 4 Ni at 2.91 Å and 4 Ca at 3.29 Å [distorted cuboctahedron]", "Ge2": "5 Pt (1 at 2.41 and 4 at 2.53 Å) and 4 Ca at 3.17 Å"}, "lowest_mixture_of_other_formulas": [{"formula": "CaPt2Ge2", "space_group": "P2_1/c", "share_of_atoms": 0.667, "formation_energy_eV_per_atom": -0.848, "structure_is_from": "OQMD"}, {"formula": "CaPt2", "space_group": "Fd-3m", "share_of_atoms": 0.2, "formation_energy_eV_per_atom": -1.024, "structure_is_from": "the Materials Project"}, {"formula": "Ni3Ge", "space_group": "Pm-3m", "share_of_atoms": 0.133, "formation_energy_eV_per_atom": -0.244, "structure_is_from": "the Materials Project"}], "energy_above_that_mixture_meV_per_atom": 42}, "structure": {"cell": {"a": 4.109, "c": 10.663}, "sites": [["Ca", "2g", 0, 0.5, 0.2414], ["Ni", "1a", 0, 0, 0], ["Pt", "1c", 0.5, 0.5, 0.5], ["Pt", "1d", 0, 0, 0.5], ["Pt", "2g", 0, 0.5, 0.865], ["Ge", "1b", 0.5, 0.5, 0], ["Ge", "2g", 0, 0.5, 0.6388]], "relaxed_in": "r²SCAN", "before_relaxation": {"source": "a calculated one from the Alexandria database", "space_group": "P-4m2", "cell": {"a": 4.12, "c": 10.89}, "sites": [["Ca", "2g", 0, 0.5, 0.2407], ["Ni", "1a", 0, 0, 0], ["Pt", "1c", 0.5, 0.5, 0.5], ["Pt", "1d", 0, 0, 0.5], ["Pt", "2g", 0, 0.5, 0.8626], ["Ge", "1b", 0.5, 0.5, 0], ["Ge", "2g", 0, 0.5, 0.6388]]}}, "notes_on_the_results": {"notes": ["Weak moments appear on a coarse mesh of k-points, but not on the finest. That is from parallel spins. Another start keeps up to 0.18 μB on an atom in its final run, but isn't counted as lower."]}, "run_times": {"relaxation_and_ground_state": ["The learned potential PET-OMat, first guess at the structure, which DFT may not use (10 atoms): 12 s on 4 vCPUs (AMD EPYC).", "Our DFT code, r²SCAN single point, 12 runs (10 atoms): from 19 s (196 k-points, light settings) to 96 s (486 k-points, spin-polarised) on 4 vCPUs, summing to 8.2 min.", "Our DFT code, r²SCAN single point, 8 runs (spin-polarised): from 24 s (20 atoms, 98 k-points, light settings) to 74 s (20 atoms, 288 k-points) on 16 vCPUs (AMD EPYC), summing to 5.5 min.", "Our DFT code, r²SCAN relaxation (10 atoms, 200 k-points, spin-polarised, 4 steps): 19 s on 16 vCPUs (AMD EPYC).", "Our DFT code, r²SCAN single point, 2 runs (spin-polarised, light settings): 37 s (20 atoms, 100 k-points) and 9.3 min (40 atoms, 50 k-points) on 16 vCPUs (AMD EPYC).", "Our DFT code, r²SCAN single point with band energies (10 atoms, 256 k-points, bands at 126 k-points): 16 s on 16 vCPUs (AMD EPYC).", "Our DFT code, r²SCAN single point with density of states (10 atoms, 147 k-points, 1,176-point k-mesh for the density of states): 38 s on 4 vCPUs (AMD EPYC).", "Our DFT code, r²SCAN+SOC single point with density of states (10 atoms, 147 k-points, 1,176-point k-mesh for the density of states): 42 s on 16 vCPUs (AMD EPYC).", "Together these used 5.1 vCPU-hours."]}}